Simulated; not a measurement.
{"formula": "La2Cu2O5", "space_group": "P4_2/m", "property": "effective masses", "method": {"name": "r²SCAN without spin–orbit coupling or phonons, as the bare bands' conductivity masses, averaged over each edge's carriers at 300 K", "program": "The DFT code and BoltzTraP2 26.3.1", "known_error": "We have no test on magnets or on bands as narrow as its electrons' and holes', whose masses depend strongly on the functional, and whose real carriers often hop as small polarons."}, "notes": ["A carrier's mass is the harmonic mean over directions.", "The distance to the next band is the least at one k-point, among the states within 0.1 eV of the edge.", "The moments are held in their order, which a real crystal may have lost at 300 K. Another order, even of nearly the same energy, can halve or double a heavy mass.", "The remaining notes are on the crystal's structure and ground state.", "r²SCAN can choose the wrong magnetic order, or give one to a crystal that really has none."], "caution": "Some of these results are doubtful; see the notes after them.", "values": {"electron_mass_mₑ": 8.0, "electron_masses_by_direction_mₑ": {"in the ab plane": 26, "along c": 3.4}, "electron_density_of_states_mass_mₑ": 7.5, "effective_density_of_conduction_states_at_300_K_per_cm3": 5.1e+20, "distance_to_the_next_conduction_band_of_its_spin_eV": 0.1, "hole_mass_mₑ": 16, "hole_masses_by_direction_mₑ": {"in the ab plane": 20, "along c": 12}, "hole_density_of_states_mass_mₑ": 12, "effective_density_of_valence_states_at_300_K_per_cm3": 1.1e+21, "distance_to_the_next_valence_band_of_its_spin_eV": 0.18}, "structure": {"cell": {"a": 6.639, "c": 5.548}, "sites": [["La", "4j", 0.1085, 0.268, 0], ["Cu", "4j", 0.4133, 0.6815, 0], ["O", "2e", 0, 0, 0.25], ["O", "8k", 0.2154, 0.5935, 0.2423]], "relaxed_in": "r²SCAN", "starting_structure": "a calculated one from the Alexandria database"}, "ground_state": {"method": "r²SCAN", "program": "dft", "energy_above_hull_meV_per_atom": 25, "magnetic_order": "antiferromagnetic"}, "notes_on_the_results": {"notes": ["The gap of these bands, 1.02 eV, is well under HSE06's, 3.11, but HSE06 can overstate the gaps of such compounds, so either may be the nearer.", "The magnetic cell is twice as large as the crystal's primitive cell. That folds the bands, so the next band can be the same one, brought from another wavevector.", "The remaining notes are on the crystal's structure and ground state.", "Another structure of this formula, a measured one (COD 2005541) in space group Pbam, lies 10 meV per atom below the crystal.", "Without a U, the gap in r²SCAN of a compound with moments on an open d shell can be several times too narrow."]}, "run_times": {"this_property": ["r²SCAN single point with band energies, 7 runs (36 atoms, 96 k-points, spin-polarised): from 35 s (bands at 1 k-point) to 4.2 min (bands at 136 k-points) on 16 vCPUs (AMD EPYC), summing to 21 min.", "BoltzTraP2, band interpolation and Boltzmann transport (36 atoms, 14 bands, 133 irreducible k-points): 5 s on 4 vCPUs (Intel Xeon).", "Together these used 5.5 vCPU-hours."]}}